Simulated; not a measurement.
{"formula": "NbMn2", "space_group": "P6_3/mmc", "property": "magnetic moments under pressure", "method": {"name": "r²SCAN, from cells of slightly less and more volume with the shape and atoms relaxed, at 0 K", "program": "dft", "known_error": "In our tests of r²SCAN on three strongly magnetic metals, the net moment's fall with pressure was within 12% of the measured one in two of them, but three times too small in YFe₂, and in 29 crystals whose d ln m/d ln V was 1 or more, another meta-GGA found no magnetic order in half, and typically differed by a factor of two in the rest."}, "notes": ["r²SCAN can give V, Cr or Mn moments that are too large, or that the real metal lacks, and may then make it far too soft. In one test, on ten metals in which a third or more of the atoms were of those elements and had at least 1 μB, three bulk moduli were 24 to 43% below the measured ones, and the rest within 18%.", "The remaining notes are on the crystal's structure and ground state.", "A non-collinear magnetic order, of which none was calculated, may be lower.", "r²SCAN can give a metal moments that are too large, or that the real one lacks, and can choose the wrong order."], "caution": "The crystal's structure or ground state is in some doubt; see the notes after the results.", "structure": {"cell": {"a": 5.028, "c": 8.046}, "sites": [["Nb", "4f", "1/3", "2/3", 0.069], ["Mn", "2a", 0, 0, 0], ["Mn", "6h", 0.8282, 0.6564, 0.25]], "relaxed_in": "r²SCAN", "starting_structure": "a calculated one from the Materials Project"}, "values": {"log_moment_slope_with_log_volume": 1.58, "hydrostatic_bulk_modulus_GPa": 113}, "ground_state": {"method": "r²SCAN", "program": "dft", "energy_above_hull_meV_per_atom": 0, "magnetic_order": "antiferromagnetic"}, "notes_on_the_results": {"notes": ["With 2% less and more volume (steps of 0.02 in ln V), and the shape and atoms relaxed, in the same magnetic order, the pressure changes by +2.33 and −2.18 GPa, which is a bulk modulus of 113 GPa. Each 1% of volume changes a by 0.36% and c by 0.29%.", "The integral of the spin density's size, which is 2.20 μB per atom, changes by −3.27% when squeezed and by +3.04% when stretched, so d ln m/d ln V is 1.58.", "The remaining notes are on the crystal's structure and ground state.", "In its magnetic order, a distortion strains the crystal by up to 1.3% and shifts atoms by up to 0.08 Å, which is averaged out in the structure that is given."]}, "run_times": {"this_property": ["r²SCAN relaxation in a fixed cell, 6 runs (24 atoms, 240 k-points, spin-polarised): from 45 s (3 steps) to 89 s (5 steps) on 16 vCPUs (AMD EPYC), summing to 6.7 min."]}}